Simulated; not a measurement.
{"formula": "Li2CdSnS4", "space_group": "Pmn2_1", "property": "point defect", "of": {"defect": "Er on Cd's site"}, "method": {"name": "r²SCAN supercell at one k-point, searched from several starting structures in PBEsol, corrected for its size, and set against HSE06's band edges, with the 4f electrons of Er held in the core, as many as Er³⁺ has", "program": "VASP 6.6.1, with our DFT code for the band edges and the permittivity, and pydefect 0.10.1 for the correction", "known_error": "This sort of defect wasn't checked systematically, but donors' levels deeper than 0.1 eV were 0.4 eV from measured ones on average, and anion vacancies' 0.6 eV; any level at which the 4f shell of Er gains or loses an electron is missing, and so is any charge that needs one; formation energies were 0.5 eV off for Schottky and Frenkel pairs, nearly all in halides, and a like calculation of neutral oxygen vacancies was 0.8 eV off."}, "notes": ["Charges from +1 to −3 were calculated, in a supercell of 48 atoms whose images lie 9.6 Å apart. There, at one mean-value k-point, away from Γ, VASP relaxed 18 defect structures with PBEsol, and then, with r²SCAN, the best at each charge that the defect held. A relaxation stops, often at its first step in the second functional, once it is predicted to gain under 4 meV more in the first or 8 meV in the second, and that gain is counted. One that runs out of steps may have up to 50 meV left. The size correction (after Kumagai and Oba) uses a static permittivity of 6.5 to 8.2 by axis.", "The band edges are HSE06's, by our DFT code, 3.1 eV apart. Aligned by the mean electrostatic potential, HSE06's valence-band top lies 0.41 eV below r²SCAN's, and its conduction-band bottom 0.18 eV above r²SCAN's, whose gap is 2.48 eV with the supercell's settings. These values leave out spin–orbit coupling, which narrows the ground state's gap by 0.02 eV. Unless it is said below, a deep level stays put while those edges move, so its depth changes by that edge's shift.", "Only the nearest neighbours are listed, so longer bonds may be left out.", "The remaining notes are on the crystal's structure and ground state.", "The gap in r²SCAN is typically 20 to 30% too narrow, by our tests."], "caution": "Some of these results are doubtful; see the notes after them.", "structure": {"cell": {"a": 8, "b": 6.988, "c": 6.536}, "sites": [["Li", "4b", 0.2482, 0.1684, 0], ["Cd", "2a", 0, 0.3419, 0.5], ["Sn", "2a", 0, 0.6698, 0.9977], ["S", "2a", 0, 0.3424, 0.1089], ["S", "2a", 0, 0.6847, 0.63], ["S", "4b", 0.2408, 0.8375, 0.1257]], "relaxed_in": "r²SCAN", "starting_structure": "a measured one from the Crystallography Open Database"}, "values": {"stable_charges": null, "transition_levels": null, "formation_energy_with_fermi_level_at_valence_band_top_eV": null, "formation_energy_with_fermi_level_in_mid_gap_eV": null}, "ground_state": {"method": "r²SCAN", "program": "our DFT code", "energy_above_hull_meV_per_atom": 0, "magnetic_order": "none"}, "notes_on_the_results": {"notes": ["The defect's levels aren't settled, since at a charge of −3 the whole cell rearranged. Started from the same rearrangement, the perfect supercell gains nothing that matters in PBEsol, so the rearrangement is the defect's own, and reaches too far for this cell.", "The study goes on without counting those runs of the defect, so none of the numbers below is settled. That leaves no calculated state at a charge of −3, though one there may be stable. It may lie far lower, so any formation energy below may be far too high, and any charge beyond those that were calculated is a guess. As the Fermi level rises through the gap, the defect's charge goes from +1 to 0, then −1. (+1/0) lies 2.34 eV above the valence-band top and 0.73 eV below the conduction-band bottom: its electron traps itself on and around one Sn (one with 4 S neighbours). That comes from the closed shell's own orbital, counted from the band edge, which avoids the self-interaction that spreads such a carrier. This level moves with that edge, so HSE06's shift is no part of its depth. In our tests an electron that spreads this far over its neighbours came out up to 1 eV deeper than in HSE06, where that charge often wasn't stable. (0/−1) isn't settled: it comes out 2.93 eV above the valence-band top and 0.14 eV below the conduction-band bottom, but would move towards the trapped electron's level by as much as that one is too deep. The crossing (+1/−1) doesn't depend on that, and lies 2.63 eV above the valence-band top. A missing state could only deepen the donor level.", "At a charge of +1, it has 4 S at 2.59 to 2.61 Å, where Cd had 4 S at 2.55 Å. At a charge of −1, it has 5 S at 2.55 to 2.94 Å, where Cd had 4 S at 2.55 Å, and lies 0.8 Å off the site, and one S atom has moved 0.9 Å off its site. At a charge of 0 the defect has the trapped electron. 34% of its orbital is on one Sn, with 50% in all on four S and 9% on one Er, up to 4.4 Å away. The Sn's 4 bonds to S, of 2.39 to 2.43 Å, lengthen by between 0.09 and 0.24 Å. The Sn moves 0.22 Å relative to those neighbours.", "Formation energy, not settled: 0.73 eV with the Fermi level in mid-gap (−0.80 eV at the valence-band top and 1.40 eV at the conduction-band bottom), under the conditions of growth that favour the defect most, with chemical potentials, counted from the elements at 0 K, of −5.05 eV for Er and −0.97 eV for Cd, in equilibrium with solid Li₄CdSn₂S₇ from OQMD, solid SnS from the Materials Project and solid LiErS₂ from the Materials Project. Where the energy is below zero, the defect would form until it had moved the Fermi level.", "At a charge of 0 the defect can capture a hole from the valence-band top, which frees 2.34 eV. Its luminescence isn't settled, since its levels aren't, so these numbers are only for information. The atoms then move, by 6.8 amu^½ Å in mass-weighted distance, and give 0.95 eV to phonons, so the emission peaks at 1.39 eV. Of that relaxation, 0.12 eV is the correction for the cell's size, mostly for the ions' polarisation beyond it. The motion and its forces are only those within the cell. By the forces that set off that motion, the phonons' mean energy is 30 meV, and so the Huang–Rhys factor is 31. That makes the band 0.40 eV wide at half its height in the cold, and 0.55 eV at 300 K. The two states' parabolas cross 0.51 eV up, which is the classical barrier to capture without light. Any error in HSE06's gap passes into these energies.", "At a charge of −1 and −3 at least one starting structure didn't settle, or rearranged the whole cell, and is left out. The 4f electrons of Er are held in the core, so any band edge, level or trapping that they would bring is left out.", "These further numbers aren't settled. A state at a charge of −3 isn't counted, since the whole cell rearranged. If it is counted, then by r²SCAN's own states, at +1, 0, −1, −2 and −3, without the trapped one, the uncounted state at a charge of −3 misses being stable by 0.38 eV."]}, "run_times": {"this_property": ["Our DFT code, r²SCAN single point (16 atoms, 36 k-points): 12 s on 4 vCPUs (Intel Xeon 6975P-C).", "Our DFT code, HSE06 single point (16 atoms, 36 k-points): 82 s on 16 vCPUs (AMD EPYC).", "Our DFT code, r²SCAN single point with band energies (16 atoms, 54 k-points, bands at 4 k-points): 20 s on 4 vCPUs (AMD EPYC).", "Our DFT code, r²SCAN DFPT Γ-point phonons, permittivity and Born charges with their ground state (16 atoms, 48 k-points, further k-points of its own for the field's response): 93 s on 16 vCPUs (Intel Xeon).", "pydefect, finite-size charge corrections, 26 runs: 2 to 3 s each on 4 vCPUs (Intel Xeon), summing to 60 s.", "Its runs, timed or not, include those on the perfect crystal, and any on an element, but not those behind its hull of competing phases."]}}